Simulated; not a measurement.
{"step": "Ir(hfac)(CO)2* → Ir(CO)2* + hfac*", "covered_by": "B*, 37 in the cell, or 23.0 a nm²", "abbreviations": {"hfac": "hexafluoroacetylacetonate, C5HO2F6"}, "face": "Ir(111)", "about": "Part of a network of reactions for the thermal atomic layer deposition of Ir on itself. In rev-vdW-DF2's tests of this slab with Cl, CO and an adatom, a finer k-mesh than the energies' moved an energy of adsorption by up to 0.02 eV (1.0%), a wider cell (where the site was the same) by 0.05 eV (2.3%), and more held layers by 0.06 eV (2.9%), where the percentages are of those energies' mean size.", "method": "Plane-wave PAW DFT in our DFT code. rev-vdW-DF2 made the structures and vibrations, from starts that learned potentials proposed, and r²SCAN+rVV10, optB88-vdW and RPBE are single points on those structures. optB88-vdW is close kin to rev-vdW-DF2, so their agreement shows little. RPBE has no dispersion, so it binds large fragments too weakly, to the slab and to each other. A star marks what is adsorbed. Energies are electronic, with no zero-point energy unless they say so. PET-MAD ran with D3 dispersion. The slab is Ir150, with its lowest 100 atoms held, in a cell of 1.61 nm² by 30 Å, with a dipole correction. Its k-mesh is 2×2 shifted for structures and 3×3 shifted for energies, which are extrapolated from a Gaussian smearing of 0.2 eV. Each energy had a search for lower electronic states. rev-vdW-DF2's also tested for a magnet, and the other methods have spin only where it found one. In a bond or a structure the slab's atoms are marked (s) and the layer's (l), and z is from the slab's highest atom under the layer alone. Atoms count as bonded within 1.22 times the sum of their covalent radii plus 0.1 Å, and hollows of different stacking aren't told apart. Wavenumbers are with the slab held still, so by the reduced mass the stretch of a bond to one of its atoms is too low, by up to about half where that atom is much the lighter. The layer is held still too, so the stretch of a heavy atom's bond to one of its light atoms can be several times too low. The layer serves as the surface. Its atoms stay near their places in the lowest arrangement found in which all touch the slab, and none of the slab's moves by over about 1.8 Å. Each energy is taken against that layer alone. Whatever the equation names is added to the whole layer. Whether such a layer would form, or last at a process's temperature, isn't tested here. Each reactant and product is at its lowest found, in a cell of its own with the whole layer.", "the_layer_alone_in_rev-vdW-DF2": {"copies_by_their_bonds": {"B to 2 Ir": 13, "B to 3 Ir": 13, "B to 1 Ir": 10, "no bond to the slab": 1}, "contacts_of_bonding_length_between_copies": {"B–B": 57}}, "search": "The learned potential PET-MAD began 32 scans, and refined the lowest. DFT tried 2 of its lowest paths, and a lower one may exist. Moves between sites are taken to be faster than the step.", "known_errors": ["Against 15 barriers of small molecules on Ru, Rh, Ir and NiAl, derived from measurements (three are those of functionals that match molecular beams, one of them RPBE), the mean absolute error was 0.41 eV (46% of the mean size) in rev-vdW-DF2, 0.50 (55%) in r²SCAN+rVV10, 0.35 (39%) in optB88-vdW and 0.16 (18%) in RPBE. On average rev-vdW-DF2 put the 7 from the gas 0.56 eV (77%) too low, the 5 splittings on the surface 0.29 eV (31%) too low and the 3 recombinations 0.28 eV (22%) too high. In rev-vdW-DF2, 29 differences between them of over 0.2 eV (0.87 on average) were 58% off, and 86% had the right sign. So rev-vdW-DF2 missed our pass mark (0.2 eV and 25%, with differences under 50% off and 85% right in sign). RPBE met it. Trends between faces are barely tested. No measured case had a halogen, a precursor or a large ligand, or was on Mo or a silicide.", "In all 26 whole reactions that were checked against tabulated enthalpies (of metal halides, carbonyls and RuO₄), all four methods put the way from the gaseous precursor to the film too far uphill, by a mean 1.6 to 1.9 eV a molecule (47% to 57% of the mean size). Their spread doesn't show this error, and how it's shared among the steps is unknown.", "That check is of clean faces. Among spectators only two values were checked, water's binding among O on Ru and CO's barrier to burning among O on Rh (with 0.44 of a layer, against the measured 0.5), and the mean absolute error was 0.18 eV (20% of the mean size) in rev-vdW-DF2, 0.33 (37%) in r²SCAN+rVV10, 0.18 (21%) in optB88-vdW and 0.27 (30%) in RPBE. These are too few for a pass.", "A lower arrangement may exist. A fragment that is no step's reactant has seldom had such a start.", "Of 161 random states and tops on covered faces, a search twice as long from another seed found one lower by over 0.1 eV for 29 (18%), by 1.12 eV at most, and only a higher one for 25. It found one for 1 of the 2 that had none.", "In 14 random cases with no spin in the narrower cells, VASP's r²SCAN+rVV10 gave the saddles' heights over their two ends within 0.008 eV of this program's on average (1.0% of their mean size), and 0.04 eV at worst."], "outcome": "On the lowest proposed path DFT couldn't converge this step's saddle, so the barrier is only an estimate, which may be too high or too low. The top is no stationary point: DFT relaxed it with its reacting coordinates held where PET-MAD's path was highest, and with springs on any other bond within the adsorbate that was about to part. ", "top_above_the_reactants_eV": {"clean": {"rev-vdW-DF2": 0.85, "r²SCAN+rVV10": 0.81, "optB88-vdW": 0.87, "RPBE": 0.88}}, "top_above_the_free_molecule_eV": {"clean": {"rev-vdW-DF2": -2.0, "r²SCAN+rVV10": -2.8, "optB88-vdW": -1.97, "RPBE": 0.81}}, "in_rev-vdW-DF2": {"apart": {"Ir(hfac)(CO)2*": "Ir to 2 B; O to 1 B (×2); C to 1 B (×2)"}, "at_the_top": {"bonds_to_the_slab_Å": {"Ir1–B(l)": [2.08, 2.16, 2.5], "O6–B(l)": [1.42], "C7–B(l)": [1.59], "C8–B(l)": [1.66], "O11–B(l)": [1.43]}, "own_bonds_Å": {"Ir1–C2": 1.87, "C2–O3": 1.16, "Ir1–C4": 1.97, "C4–O5": 1.15, "O6–C7": 1.4, "C7–C8": 1.6, "C8–C10": 1.43, "C10–O11": 1.29, "C10–C12": 1.52, "C12–F13": 1.36, "C12–F14": 1.35, "C12–F15": 1.34, "C7–C16": 1.53, "C16–F17": 1.35, "C16–F18": 1.35, "C16–F19": 1.36}, "bader_charge_e": -2.28, "bader_charges_e": {"Ir1": 0.34, "C2": 0.94, "O3": -1.1, "C4": 0.98, "O5": -1.09, "O6": -1.3, "C7": 0.07, "C8": -0.42, "C10": 0.71, "O11": -1.3, "C12": 1.79, "F13": -0.61, "F14": -0.61, "F15": -0.62, "C16": 1.75, "F17": -0.63, "F18": -0.63, "F19": -0.62}, "work_function_eV": {"the_layer_alone": 5.33, "with_it": 5.34}, "wavenumbers_cm-1": "18 33 39 46 58 60 64 67 69 88 98 111 144 150 184 207 228 259 260 290 303 380 392 401 415 429 444 479 484 501 508 525 537 572 586 661 667 684 720 786 816 885 925 1026 1061 1073 1096 1106 1127 1136 1173 1212 1351 1407 1986 2035 2992"}}, "notes": ["On the clean face, the reactants are still whole on both sides of the saddle, so it only changes how they're bound."], "doubts": ["Some of these results are doubtful; see the notes after them."], "notes_on_the_results": {"doubts": ["The top moves distant atoms of the slab or the layer by up to 0.54 Å, so its energy may include a change of the face itself."]}, "run_times": ["a search for a fragment's layers with the learned potential PET-MAD (188 atoms): 7,810 s on 16 vCPUs (Intel Xeon).", "anneals by molecular dynamics, and relaxations with a learned potential, and not DFT (187 atoms): 65 s on one shared H100.", "relaxations with a learned potential, and not DFT (187 atoms): 2 s on one shared H100.", "rev-vdW-DF2 relaxation of a slab in our DFT code, 5 runs (187 atoms): 374 to 1,770 s each on 16 vCPUs (AMD EPYC, Intel Xeon).", "a run of our DFT code that needed more memory, 2 runs (187 atoms): 269 to 346 s each on 16 vCPUs (AMD EPYC).", "rev-vdW-DF2 single point on a slab in our DFT code, with a search for lower electronic states, 3 runs (187 to 206 atoms): 1,636 to 3,195 s each on 32 vCPUs (AMD EPYC, Intel Xeon).", "a search for a fragment's poses with the learned potential PET-MAD (206 atoms): 3,823 s on 16 vCPUs (AMD EPYC).", "a search for a step's saddles with the learned potential PET-MAD (206 atoms): 3,631 s on 16 vCPUs (Intel Xeon).", "rev-vdW-DF2 search for a saddle and its ends in our DFT code, with the learned potential PET-MAD choosing the steps (206 atoms): 37,617 s on 16 vCPUs (Intel Xeon).", "r²SCAN+rVV10 single point on a slab in our DFT code, with a search for lower electronic states (187 atoms): 2,041 s on 16 vCPUs (Intel Xeon).", "optB88-vdW single point on a slab in our DFT code, with a search for lower electronic states (187 atoms): 286 s on 16 vCPUs (Intel Xeon).", "RPBE single point on a slab in our DFT code, with a search for lower electronic states (187 atoms): 291 s on 16 vCPUs (AMD EPYC).", "rev-vdW-DF2 single point on a slab in our DFT code, with a search for lower electronic states (187 atoms): 121 s on 16 vCPUs (AMD EPYC).", "r²SCAN+rVV10 single point on a slab in our DFT code, with a search for lower electronic states (206 atoms): 480 s on 32 vCPUs (AMD EPYC).", "optB88-vdW single point on a slab in our DFT code, with a search for lower electronic states (206 atoms): 160 s on 32 vCPUs (AMD EPYC).", "RPBE single point on a slab in our DFT code, with a search for lower electronic states (206 atoms): 218 s on 32 vCPUs (AMD EPYC).", "rev-vdW-DF2 force constants of an adsorbate by finite differences in our DFT code, 4 runs (206 atoms): 2,119 to 6,313 s each on 16 vCPUs (AMD EPYC, Intel Xeon)."]}